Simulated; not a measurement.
{"property": "binding of a point defect to a dislocation", "host": "AlAs", "host_structure": "zinc-blende", "dislocation": "90° Shockley partial", "burgers_vector": "1/6⟨112⟩, 2.32 Å long", "line": "⟨110⟩", "glide_plane": "{111}", "core": "As core", "form": "glide set, with the double-period reconstruction", "defect": "Ni in place of Al", "series": ["Substitutes for Al, and its vacancy, at the 90° Shockley partial (As core; double period) in AlAs, by defect", "Ni in place of Al at the dislocations of AlAs, by dislocation"], "definition": "The defect's energy in the perfect crystal less that at its best place found at the core, each over the same cell without it, so that a positive value means attraction. The defect is defined by the atoms added and removed, and may take any shape. The main value has the Fermi level at the middle of each method's own gap, and on each side the charge that HSE06 makes stable there, among those found. The cores' own bands keep their filling.", "cell": "A periodic cell of 576 atoms, 16.1 Å long along the line, has two straight dislocations of opposite sign, joined by a ribbon of intrinsic stacking fault. Each lies 20 Å from the nearest other, and the cell was strained to cancel its mean stress, except along the line. The two cores are chemically unlike, and can carry opposite charges, which shifts each one's electrostatic potential. One dislocation takes the defect.", "method": "Plane-wave PAW DFT in our DFT code, at 0 K, with no vibrations or spin–orbit coupling. Every run has a cutoff of 330 eV (the middle of its fade, and below the program's default for many elements), with our DFT code's larger frozen core for As, and Gaussian smearing of 0.01 eV. r²SCAN relaxed the structures, at its own lattice. The values in HSE06 and a dielectric-dependent r²SCAN hybrid (12.1% exact exchange, which is 1/ε∞ in r²SCAN) are single points on those. Each supercell's energy follows our DFT code's search for lower electronic states, magnetic ones included. The reference is a perfect supercell of 576 atoms with the same length along the line. Forces are under 0.02 eV/Å, at the k-point (¼, ¼, ¼). Charged cells have Kumagai and Oba's correction, with r²SCAN's static permittivity (a mean of 10.3), and the two cells are aligned by the potential at the atoms farthest from the cores. A charge counts only where our own test finds its carriers bound to the defect, and not spread through the cell or along a core. A carrier that only a hybrid's own relaxation would trap is missed.", "search": "At the core the learned potential PET-OMat made 65 relaxations, from unlike sites and from random leaps. At each charge of the main search another learned potential relaxed 45 starts. DFT relaxed 17 structures: the lowest of those and some sites picked for their strain or bonding, and at other charges its own lowest and some with a bond opened. The perfect crystal was searched likewise, with 4 in DFT.", "known_errors": "This kind of calculation missed its small check against measurements. In Si, r²SCAN binds neutral O 44% and neutral B 90% more strongly than measured, and neutral Au 53% more weakly, though measurements average over sites. A weaker check of sites, mostly against images of nitride alloys, passed with 9 of 10: in eight cases in GaN, AlN and diamond (four from one experiment) r²SCAN puts the solute on the observed side of the core, as its size alone would, and in GaN it picks the dislocation that gathers more Al, but not the one that gathers more Mg. Binding energies in other hosts, and the charge levels, are unchecked. In 15 repeats, a cell with 1.8 times the atoms changed r²SCAN's binding by 0.025 eV (3%) on average, and by up to 0.08 eV (20%) for a charged dopant in GaAs. In 5, a longer line changed it by 0.016 eV (1%) on average. In 29 random cases, two searches from different seeds, one twice as wide and neither with exchanges of atoms, gave main values within 0.05 eV in 25. For a vacancy and an interstitial in SiC they differed by 0.6 and 0.7 eV (19 and 66%). In 6 cases the energy at some charge differed by over 0.1 eV, so the other charges and the levels are less sure. On 67 bindings in 14 semiconductors, r²SCAN in VASP differed by 0.024 eV (2%) on average, and at most by 0.18 eV (43%), for Cu in InP. That leaves out five in which VASP ended in another spin state, and those in which it gave no value. In 58 tests of r²SCAN, PBEsol and RPBE on small cells, these settings gave forces within 0.5% of those at 600 eV with the default cores.", "doubts": ["A charged defect's binding here includes the electrostatic potential of a charged line, which depends on the distance to the other core, and in a real crystal on its screening."], "charge": {"at_the_core": -1, "in_the_perfect_crystal": -1}, "binding_energy_eV": {"r²SCAN": 0.96, "HSE06": 0.95, "dielectric-dependent r²SCAN hybrid": 0.95}, "agreement": "All find attraction. They span 0.01 eV, or 1% of their mean size.", "by_charge": {"+1": {"r²SCAN at the core": "changes the other dislocation's bonds, probably by passing carriers to it", "r²SCAN in the perfect crystal": "4 As at 2.36–2.37 Å, 2.0 μB"}, "0": {"r²SCAN at the core": "leaves holes in a band", "r²SCAN in the perfect crystal": "4 As at 2.37–2.38 Å, 3.0 μB"}, "−1": {"r²SCAN at the core": "4 As at 2.38–2.47 Å, 2.0 μB", "r²SCAN in the perfect crystal": "4 As at 2.38–2.40 Å, 2.0 μB", "binding_eV": {"r²SCAN": 0.96, "HSE06": 0.95}}, "−2": {"r²SCAN at the core": "4 As at 2.29–2.42 Å, 1.0 μB, but not stable while the clean core is neutral, so the core itself may hold these carriers", "r²SCAN in the perfect crystal": "4 As at 2.36–2.38 Å, 1.0 μB"}, "−3": {"r²SCAN at the core": "4 As at 2.28–2.40 Å, 0.0 μB, but not stable while the clean core is neutral, so the core itself may hold these carriers", "r²SCAN in the perfect crystal": "not calculated"}}, "charge_levels": {"about": "Transitions between the charges that count, in eV above the perfect crystal's valence edge, so with no shallow, hydrogen-like ones. HSE06 has only the charges that r²SCAN makes stable, or nearly so, in or near its gap, at the core or in the crystal. The core's are given only within the window in which the clean core stays neutral, as judged by the clean array's bands and by opening a bond to trap two carriers. Here it's narrowed by a deeper trap, which separate runs found by relaxing a guest's charged form without the guest.", "r²SCAN": {"crystal's_gap": 1.81, "in_the_perfect_crystal": {"0/−1": 0.66, "−1/−2": 1.76}, "window": [0.78, 0.96], "at_the_core": "none found", "binding_eV_with_the_Fermi_level_at_the_window's_ends": [0.96, 0.96]}, "HSE06": {"crystal's_gap": 2.09, "in_the_perfect_crystal": {"0/−1": 0.47, "−1/−2": 1.93}, "window": [0.77, 1.23], "at_the_core": "none found", "binding_eV_with_the_Fermi_level_at_the_window's_ends": [0.95, 0.95]}}, "structures_in_r²SCAN": {"about": "Of the main states. Atoms are given in Å from the guest, with z along the line, and at the core y normal to {111}. The crystal's nearest neighbours are 2.46 Å apart. A Löwdin charge depends on its basis, and suits only a comparison of the two places.", "clean_core": {"period_ang": 8.03, "in_8.03_ang_of_line": {"rings_of_3_4_5_or_7_atoms": {"5": 4, "7": 8}, "atoms_without_their_four_usual_neighbours": {"As bonded to 3 Al and 1 As": 4}}, "shortest_and_longest_bonds_ang": {"Al–As": [2.39, 2.56], "As–As": [2.51, 2.51]}, "least_and_greatest_bond_angle_deg": [94, 133]}, "at_the_core": {"ang_from_the_core's_middle": 0.9, "side": "away from the extra half-plane (stretched)", "clean_site's_Voronoi_volume_percent_over_the_crystal's": 2.6, "clean_site's_neighbours": {"As": 4}, "electron's_potential_energy_at_the_clean_site_over_the_far_atoms'_eV": -0.67, "nearest_atoms": "4 As at 2.38–2.47 Å", "ang_off_its_site": 0.13, "host_atoms_that_moved_over_0.3_bonds": 0, "Lowdin_charge_e": 0.81, "moment_added_to_the_cell_muB": 2.0, "guest's_Hirshfeld_moment_muB": 1.25, "charge_correction_eV": 0.07, "atoms": ["Ni 0.00 0.00 0.00", "As 1.37 -1.04 -1.65", "As -2.07 -1.05 -0.52", "As 0.85 2.23 -0.36", "As 0.16 -1.09 2.20", "Al -0.33 3.06 1.61", "Al -3.25 -0.14 1.40", "As -2.75 2.30 1.54", "Al -0.31 3.11 -2.36", "Al -3.01 -0.13 -2.55", "As 3.73 -1.11 -0.73", "Al 0.68 -3.51 1.78", "As -2.10 -1.15 3.31", "Al 0.90 -3.46 -2.23", "Al 1.55 -0.09 3.94", "Al 1.57 -0.08 -3.97", "Al -2.51 -3.45 -0.46", "As -2.72 2.33 -2.50"]}, "in_the_perfect_crystal": {"nearest_atoms": "4 As at 2.38–2.40 Å", "ang_off_its_site": 0.11, "host_atoms_that_moved_over_0.3_bonds": 0, "Lowdin_charge_e": 0.86, "moment_added_to_the_cell_muB": 2.0, "guest's_Hirshfeld_moment_muB": 1.35, "charge_correction_eV": 0.07, "atoms": ["Ni 0.00 0.00 0.00", "As 1.13 -0.82 1.93", "As -0.07 2.39 -0.15", "As -2.28 -0.74 -0.14", "As 1.04 -0.74 -2.03", "Al -0.01 0.00 3.91", "Al 3.42 0.00 1.93", "Al -1.18 3.27 1.85", "Al 1.13 -3.24 1.94", "Al -3.48 0.01 1.85", "Al 2.21 3.26 -0.11", "Al -2.35 -3.19 -0.10", "Al 3.37 0.01 -2.09", "Al 1.11 -3.19 -2.09", "Al -0.04 0.02 -4.08", "Al -3.51 0.02 -2.09", "Al -1.20 3.30 -2.10"]}}, "run_times": ["r²SCAN relaxation of the host alone in the dipole's cell, with a search for lower electronic states, in our DFT code (576 atoms): 30 s on one H100.", "a search of a defect's sites and shapes, with the learned potential PET-OMat, 2 runs (576 atoms): 150 to 160 s each on 16 vCPUs (AMD EPYC, Intel Xeon).", "r²SCAN relaxation of the defect in the dipole's cell, with a search for lower electronic states, in our DFT code, 17 runs (576 atoms): 61 to 315 s each on one H100.", "relaxations with a learned potential, and not DFT, 9 runs (576 atoms): 3 to 11 s each on one shared H100.", "HSE06 single point of the defect in the dipole's cell, with a search for lower electronic states, in our DFT code, 4 runs (576 atoms): 110 to 256 s each on one H100.", "HSE06 single point of the host alone in the dipole's cell, with a search for lower electronic states, in our DFT code (576 atoms): 49 s on one H100.", "r²SCAN relaxation of carriers that the clean core traps, in the dipole's cell, with a search for lower electronic states, in our DFT code, 2 runs (576 atoms): 32 to 213 s each on one H100.", "HSE06 single point of carriers that the clean core traps, in the dipole's cell, with a search for lower electronic states, in our DFT code (576 atoms): 50 s on one H100.", "dielectric-dependent r²SCAN hybrid single point of the defect in the dipole's cell, with a search for lower electronic states, in our DFT code (576 atoms): 262 s on one H100.", "dielectric-dependent r²SCAN hybrid single point of the host alone in the dipole's cell, with a search for lower electronic states, in our DFT code (576 atoms): 77 s on one H100.", "r²SCAN relaxation of the host alone in the perfect supercell, with a search for lower electronic states, in our DFT code (576 atoms): 24 s on one H100.", "r²SCAN relaxation of the defect in the perfect supercell, with a search for lower electronic states, in our DFT code, 4 runs (576 atoms): 46 to 82 s each on one H100.", "HSE06 single point of the defect in the perfect supercell, with a search for lower electronic states, in our DFT code, 4 runs (576 atoms): 89 to 192 s each on one H100.", "HSE06 single point of the host alone in the perfect supercell, with a search for lower electronic states, in our DFT code (576 atoms): 50 s on one H100.", "dielectric-dependent r²SCAN hybrid single point of the defect in the perfect supercell, with a search for lower electronic states, in our DFT code (576 atoms): 182 s on one H100.", "dielectric-dependent r²SCAN hybrid single point of the host alone in the perfect supercell, with a search for lower electronic states, in our DFT code (576 atoms): 72 s on one H100."]}